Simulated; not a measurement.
{"formula": "MnInF3", "space_group": "Pm-3m", "property": "magnetic ground state among collinear orders", "method": {"name": "r²SCAN+U (U = 1.7 eV on Mn)", "program": "dft", "known_error": "On oxides and halides with a U in our tests, it told rightly whether a magnet has a net moment or is an antiferromagnet in 158 of 184, missed measured ordered moments by 0.3 μB on average, and gave an order to 10 of 11 that really have none. Its competing phases and elements may have used any of our builds. Put on one zero, their energies agreed within 0.13 meV per atom in nine of ten, but about one magnetic run in fifty ended in another state."}, "notes": ["The moments are spins alone, and a site's is that within a sphere whose radius is about 0.4 of its atom's shortest bond.", "In our tests on five chlorides and bromides, the gap in r²SCAN with a U was up to 1.5 eV too narrow. We have tested no fluoride, whose gap may be several eV too narrow."], "caution": "Some of these results are doubtful; see the notes after them.", "structure": {"cell": {"a": 4.24}, "sites": [["Mn", "1a", 0, 0, 0], ["In", "1b", 0.5, 0.5, 0.5], ["F", "3d", 0.5, 0, 0]], "relaxed_in": "r²SCAN+U (U = 1.7 eV on Mn)", "starting_structure": "a calculated one from the Materials Project"}, "values": {"magnetic_order": "antiferromagnetic", "kind_of_order_is_decided_in_this_method": true, "net_moment_μB_per_formula_unit": 0.0, "site_moments_μB": {"Mn": [4.25, -4.25]}, "list_of_orders": [{"order": "the ground state's order (spins opposed in all of the Mn–Mn pairs at 4.25 Å)", "energy_meV_per_magnetic_atom": -25}, {"order": "spins opposed in 2/3 of the Mn–Mn pairs at 4.25 Å", "energy_meV_per_magnetic_atom": -17.8}, {"order": "spins opposed in 1/3 of the Mn–Mn pairs at 4.25 Å", "energy_meV_per_magnetic_atom": -9.6}, {"order": "parallel spins", "energy_meV_per_magnetic_atom": 0}]}, "ground_state": {"method": "r²SCAN+U", "program": "dft", "energy_above_hull_meV_per_atom": 60}, "notes_on_the_results": {"notes": ["By their coarse meshes of k-points, the list's energies can be several meV off.", "Another structure of this formula, one from the Materials Project in space group R3m, lies 7 meV per atom below the crystal.", "Spins are opposed in all of the Mn–Mn pairs at 4.24 Å and in none at 6.00 Å. The spins form alternating (111) layers, 2.4 Å apart. The pairs that F bridges at over 140° are Mn–F–Mn at 4.24 Å (180°), all opposed.", "This is the lowest state found from four collinear starts. The list's distances and energies, per Mn, are from rougher runs with fewer k-points, on the structure relaxed from parallel spins. With the two compared states relaxed and with the full k-points, this state lies 26 meV per Mn below parallel spins."]}}